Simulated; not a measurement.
{"formula": "Cs2Li2PuS4", "space_group": "C2/m", "property": "magnetic ordering temperature, exchange couplings and magnons", "method": {"name": "r²SCAN+rVV10 fit to collinear orders' energies, with a classical Monte Carlo", "program": "The DFT code and UppASD 6.0.2", "known_error": "Our tests had too few crystals with such spins to give its error."}, "notes": ["These values belong to the calculated collinear order, which may well not be the real one, and another order would have others.", "The couplings are from the energies of collinear orders, with the relaxed crystal held. 14 runs were made, in cells of up to 36 atoms. The k-meshes have 24 to 48 points.", "The Curie–Weiss temperature is much rougher than an ordering temperature, and can have the wrong sign where couplings compete.", "With the same couplings, quantum spins S would have mean-field and Curie–Weiss temperatures (S + 1)/S times as large as these classical ones.", "The remaining notes are on the crystal's structure and ground state.", "A partly filled 5f shell has several states in r²SCAN, and a calculation can end in one that is up to 0.1 eV per atom above the lowest, with another gap and another ranking of the magnetic orders.", "r²SCAN puts the filled 5f levels of plutonium too high and the empty ones too low, so the real gap may be much wider than r²SCAN's.", "With spin–orbit coupling a gap in r²SCAN+rVV10 is usually too narrow, so it needn't be nearer the real one than the gap without.", "r²SCAN+rVV10 can choose the wrong magnetic order, or give one to a crystal that really has none."], "caution": "Some of these results are doubtful; see the notes after them.", "values": {"curie_temperature_K": null}, "structure": {"cell": {"a": 14.944, "b": 4.147, "c": 7.87, "beta": 108.49}, "sites": [["Cs", "4i", 0.14, 0, 0.5625], ["Li", "4i", 0.3198, 0, 0.015], ["Pu", "2a", 0, 0, 0], ["S", "4i", 0.1887, 0, 0.1458], ["S", "4i", 0.4824, 0, 0.2143]], "relaxed_in": "r²SCAN+rVV10", "starting_structure": "a calculated one from the Alexandria database"}, "ground_state": {"method": "r²SCAN+rVV10", "program": "dft", "energy_above_hull_meV_per_atom": 0, "magnetic_order": "ferromagnetic", "kind_of_order_is_decided_in_this_method": false}, "notes_on_the_results": {"notes": ["Because of the f moments of Pu, none of the figures below is given as a value.", "They are fitted to E = −Σ J e·e over pairs of unit vectors, so a positive J favours parallel spins. There are 4 couplings, out to 8.3 Å, which take in those of longer bonds. Of the couplings, 1 is too small to tell from none, and taken as none. The fit misses the energies by 0.08 meV per spin, where those energies span 8.2 meV per spin. So large a misfit could hide weak couplings that matter, so the results are rough. The spins are Pu 4.0 μB, by the orders' net moments. Spin–orbit coupling is left out, and the functional describes the f moments of Pu badly, so what follows may be far from the truth.", "The chief couplings in meV, each with the first atom's number of such neighbours: Pu–Pu +3.76 (2 at 4.15 Å), +0.30 (4 at 7.75 Å), +0.15 (2 at 8.29 Å).", "All of one atom's couplings add up to: Pu +9.04 meV.", "In the model this order is stable against every small turn, so no spiral, canting or other order lies lower.", "In a classical Monte Carlo (UppASD) it orders at 11 K, against 35 K in mean field. In one direction its order has next to no stiffness, since its layers or chains are hardly coupled or since couplings cancel, and a lone layer or chain of such spins never quite orders. So the Monte Carlo's figure is only an estimate: the temperature at which the order spreads across the finite sample that was simulated, or across one of its layers. Whether and where the real crystal orders would depend on its anisotropy and on quantum fluctuations, which are left out. The Curie–Weiss temperature is +35 K for these classical spins.", "Magnons, by UppASD's linear spin-wave theory without anisotropy: their band is 8.1 meV wide, and some spins twist almost freely, at least in one direction, so no stiffness is given for the long waves.", "The remaining notes are on the crystal's structure and ground state.", "The ground state's moments on plutonium are the spins alone, without the orbital moments that spin–orbit coupling brings. The real moments on plutonium, and their order, may be quite different, or they may vanish.", "The magnetic order is undecided, since the lowest states are too close to rank with confidence."]}, "run_times": {"this_property": ["r²SCAN+rVV10 single point, 14 runs (spin-polarised): from 47 s (18 atoms, 48 k-points) to 4.4 min (36 atoms, 24 k-points) on 16 vCPUs (Intel Xeon), summing to 24 min.", "UppASD, classical Heisenberg Monte Carlo temperature scan with the model's ground state and spin waves (1 spin and 4 couplings per cell, supercells of some thousands of spins): 18 s on 16 vCPUs (AMD EPYC).", "Together these used 6.4 vCPU-hours."]}}